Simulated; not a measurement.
{"formula": "K3CdMn2F9", "space_group": "P-3m1", "property": "relaxed structure and formation energy", "method": {"name": "r²SCAN+U (U = 1.7 eV on Mn)", "program": "dft", "known_error": "On oxides and halides with a U in our tests, it missed measured formation enthalpies by 0.03 eV per atom and volumes by 1% on average. Its competing phases and elements may have used any of our builds. Put on one zero, their energies agreed within 0.13 meV per atom in nine of ten, but about one magnetic run in fifty ended in another state."}, "notes": ["A learned potential took the relaxation's first steps, and DFT finished it. No distortion of lower symmetry was looked for, except any that an order of spins or orbitals brings, so the crystal may be unstable against one.", "The hull is built from a list of measured and predicted phases of these elements, in the same method. Most of those were relaxed by a learned potential and then loosely by DFT, which in a few left the potential's cell as it was.", "The energies of the metals with a U, and of O₂, F₂ and Cl₂, each have a shift that is fitted to measured formation enthalpies.", "In our tests on fluorides of Cr and Co, the method favoured the metal's higher valence by about 0.2 eV per metal atom, which bears on the energy above the hull.", "A label such as K1 counts that element's sites, in the structure's order.", "The formation energy is relative to bcc K, hcp Cd, Mn's fitted energy and F₂'s fitted energy.", "Our list of phases has no other structure of this formula, so none was compared.", "In our tests on five chlorides and bromides, the gap in r²SCAN with a U was up to 1.5 eV too narrow. We have tested no fluoride, whose gap may be several eV too narrow.", "r²SCAN+U can choose the wrong magnetic order, or give one to a crystal that really has none."], "structure": {"cell": {"a": 6.017, "c": 7.381}, "sites": [["K", "1a", 0, 0, 0], ["K", "2d", "1/3", "2/3", 0.3316], ["Cd", "1b", 0, 0, 0.5], ["Mn", "2d", "1/3", "2/3", 0.8397], ["F", "3e", 0.5, 0, 0], ["F", "6i", 0.1709, 0.8291, 0.674]], "relaxed_in": "r²SCAN+U (U = 1.7 eV on Mn)", "before_relaxation": {"source": "a calculated one from the Alexandria database", "space_group": "P-3m1", "cell": {"a": 6.114, "c": 7.509}, "sites": [["K", "1a", 0, 0, 0], ["K", "2d", "1/3", "2/3", 0.3321], ["Cd", "1b", 0, 0, 0.5], ["Mn", "2d", "1/3", "2/3", 0.8402], ["F", "3e", 0.5, 0, 0], ["F", "6i", 0.1712, 0.8288, 0.6745]]}}, "values": {"formation_energy_eV_per_atom": -2.921, "energy_above_hull_meV_per_atom": 11, "band_gap_eV": 3.14, "gap_is_direct": true, "least_direct_gap_eV": 3.14, "density_g_per_cm3": 3.66, "volume_Å3_per_atom": 15.43, "magnetic_order": "antiferromagnetic", "kind_of_order_is_decided_in_this_method": true, "net_moment_μB_per_formula_unit": 0.0, "dimensions_of_bonding": 3, "is_polar": false, "nearest_neighbours_Å": {"Mn–F": 2.09, "Cd–F": 2.2, "K–F": 2.99}, "neighbours": {"K1": "12 F (6 at 2.99 and 6 at 3.01 Å) [KF₁₂ cuboctahedron]", "K2": "12 F (3 at 3.00, 6 at 3.01 and 3 at 3.04 Å) [KF₁₂ cuboctahedron]", "Cd": "6 F at 2.20 Å [CdF₆ octahedron]", "Mn": "6 F (3 at 2.09 and 3 at 2.10 Å) [MnF₆ octahedron]", "F1": "2 Mn at 2.10 Å (180° apart) and 4 K (2 at 3.00 and 2 at 3.01 Å)", "F2": "1 Mn at 2.09 Å, 1 Cd at 2.20 Å (Mn–F–Cd 180°) and 4 K (1 at 2.99, 2 at 3.01 and 1 at 3.04 Å)"}, "shortest_distances_of_other_pairs_Å": {"K–Mn": 3.63, "K–Cd": 3.69}, "lowest_mixture_of_other_formulas": [{"formula": "KMnF3", "space_group": "I4/mcm", "share_of_atoms": 0.667, "formation_energy_eV_per_atom": -3.037, "structure_is_from": "the Materials Project"}, {"formula": "KCdF3", "space_group": "Pnma", "share_of_atoms": 0.333, "formation_energy_eV_per_atom": -2.719, "structure_is_from": "the Materials Project"}], "energy_above_that_mixture_meV_per_atom": 11}, "notes_on_the_results": {"notes": ["Through its 6 F, Cd shares corners with 6 Mn. Through its 6 F, Mn shares corners with 3 Cd and 3 Mn (Mn–F–Mn 180°). That count leaves out K.", "Occupations of the d shells' natural orbitals, out of 1 for each spin, with U = 1.7 eV on Mn: Mn, majority 1.00 × 3, 0.99 × 2 and minority 0.08 × 2, 0.03 × 3.", "The band gap is direct, at Γ. The valence bands are as high at L, to within 0.01 eV."]}, "run_times": {"relaxation_and_ground_state": ["The learned potential PET-OMat, first guess at the structure, which DFT may not use (15 atoms): 13 s on 4 vCPUs (AMD EPYC).", "r²SCAN+U single point, 8 runs (spin-polarised): from 11 s (15 atoms, 36 k-points) to 49 s (15 atoms, 144 k-points) on 4 vCPUs (Intel Xeon), summing to 2.8 min.", "r²SCAN+U single point, 4 runs (30 atoms, spin-polarised, light settings): from 8 s (18 k-points) to 11 s (24 k-points) on 16 vCPUs (Intel Xeon), summing to 37 s.", "r²SCAN+U relaxation (15 atoms, 36 k-points, spin-polarised, 5 steps): 18 s on 16 vCPUs (Intel Xeon).", "r²SCAN+U single point with band energies, 2 runs (15 atoms, 144 k-points, spin-polarised): 16 s (bands at 9 k-points) and 26 s (bands at 38 k-points) on 16 vCPUs (Intel Xeon).", "Together these used 38 vCPU-minutes."]}}